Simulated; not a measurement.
{"formula": "Rb2Sc2ZrTe6", "space_group": "C2/m", "property": "Bader charges", "method": {"name": "r²SCAN+rVV10, with Bader's analysis of the density", "program": "our DFT code", "known_error": "In our tests on over 100 crystals, our DFT code's and VASP's mean charges of an element differed by 0.01 e in the median, and by about 0.3 e at most, in perchlorates, where our DFT code's match a calculation with all the electrons."}, "notes": ["A Bader charge is not an oxidation state: in a salt it's usually smaller, and in an alloy it also counts how the atoms share the space.", "Our own script averages the atoms' charges, and gives any maximum of the density on a bond between two like atoms of a non-metal or metalloid to those atoms.", "The values leave out spin–orbit coupling.", "The remaining notes are on the crystal's structure and ground state.", "Without spin–orbit coupling, a narrow gap in r²SCAN+rVV10 of a compound of Sb, Te, Hg or Tl can be too wide as well as too narrow.", "With spin–orbit coupling a gap in r²SCAN+rVV10 is usually too narrow, so it needn't be nearer the real one than the gap without."], "structure": {"cell": {"a": 7.237, "b": 12.542, "c": 8.975, "beta": 105.73}, "sites": [["Rb", "4g", 0, 0.1665, 0], ["Sc", "4h", 0, 0.3319, 0.5], ["Zr", "2c", 0, 0, 0.5], ["Te", "4i", 0.2705, 0, 0.3084], ["Te", "8j", 0.2326, 0.1642, 0.6929]], "relaxed_in": "r²SCAN+rVV10", "starting_structure": "a calculated one from the Alexandria database"}, "values": {"mean_charges_e": {"Rb": 0.79, "Sc": 1.7, "Zr": 1.86, "Te": -1.14}, "mean_basin_volumes_Å3": {"Rb": 30.1, "Sc": 11.8, "Zr": 15.1, "Te": 46.5}}, "ground_state": {"method": "r²SCAN+rVV10", "program": "our DFT code", "energy_above_hull_meV_per_atom": 1, "magnetic_order": "none"}, "notes_on_the_results": {"notes": ["The basins leave out 4% of the cell, where the density is under 0.001 electrons per bohr³."]}, "run_times": {"this_property": ["Our DFT code, r²SCAN+rVV10 single point with Bader charges (11 atoms, 100 k-points): 13 s on 16 vCPUs (AMD EPYC)."]}}